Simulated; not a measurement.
{"formula": "CeInSn2Br8", "space_group": "P2/m", "property": "electric field gradients and quadrupole couplings", "method": {"name": "r²SCAN+U (U = 1 eV on Ce)", "program": "dft", "known_error": "In our tests on 74 crystals, none a known magnet or with a U, 83 quadrupole couplings lay typically 10% from the measured ones, but small ones can be far off, and in four salts with nearly degenerate d orbitals Fe's Mössbauer splittings were mostly 1.6 to 3 times too large."}, "notes": ["The gradients are for atoms at rest. Vzz is the tensor's principal value of largest size. A coupling is the size of eQVzz/h, for the isotope's tabulated quadrupole moment Q (Stone, IAEA, INDC(NDS)-0833, 2021). A site's number counts its element's sites in the structure's order.", "Spin–orbit coupling is left out, which can move the gradients at and beside Ce, In and Sn. In our tests it moved some heavy elements' by next to nothing, and Bi's in Bi₂Se₃ by over half.", "The gradients are those of the magnetic state, whose order, uneven filling of the orbitals or slight distortion can give a site a gradient or an asymmetry that the structure's symmetry forbids. Where it makes a site's atoms differ, the largest is given. An NQR line leaves out the hyperfine field of that order, which would split it.", "The remaining notes are on the crystal's structure and ground state.", "In our tests on UO₂, CeO₂ and CeF₃, the gap in r²SCAN+U was about 1 to 3 eV too narrow (against the measured gaps in Chen and Kaltsoyannis, J. Phys. Chem. C 126, 11426, 2022; Lukens et al., Chemical Science, 2023; and Itoh et al., Journal of Luminescence, 2009).", "r²SCAN+U can choose the wrong magnetic order, or give one to a crystal that really has none."], "caution": "The crystal's structure or ground state is in some doubt; see the notes after the results.", "values": {"sites": {"Ce": {"Vzz_1e21_V_per_m2": null}, "In": {"Vzz_1e21_V_per_m2": -2.15, "asymmetry": 0.63, "isotope": "115In", "quadrupole_coupling_size_MHz": 40.1, "highest_NQR_line_MHz": 6.46}, "Sn": {"Vzz_1e21_V_per_m2": -4.1, "asymmetry": 0.32}, "Br1": {"Vzz_1e21_V_per_m2": -14.5, "asymmetry": 0.37, "Vzz_axis": "at 79° to its shortest bond (to Ce)", "isotope": "79Br", "quadrupole_coupling_size_MHz": 108, "highest_NQR_line_MHz": 55.3}, "Br2": {"Vzz_1e21_V_per_m2": -19.4, "asymmetry": 0.35, "Vzz_axis": "at 86° to its shortest bond (to Sn)", "isotope": "79Br", "quadrupole_coupling_size_MHz": 145, "highest_NQR_line_MHz": 73.9}, "Br3": {"Vzz_1e21_V_per_m2": 14.8, "asymmetry": 0.67, "Vzz_axis": "towards a neighbouring Sn", "isotope": "79Br", "quadrupole_coupling_size_MHz": 111, "highest_NQR_line_MHz": 59.3}}}, "structure": {"cell": {"a": 6.874, "b": 9.069, "c": 7.213, "beta": 91.01}, "sites": [["Ce", "1a", 0, 0, 0], ["In", "1b", 0, 0.5, 0], ["Sn", "2l", 0.5, 0.2563, 0.5], ["Br", "2m", 0.2422, 0, 0.6678], ["Br", "2n", 0.2719, 0.5, 0.635], ["Br", "4o", 0.2519, 0.2299, 0.1572]], "relaxed_in": "r²SCAN+U (U = 1 eV on Ce)", "starting_structure": "a calculated one from the Alexandria database"}, "ground_state": {"method": "r²SCAN+U", "program": "dft", "energy_above_hull_meV_per_atom": 55, "magnetic_order": "ferromagnetic", "kind_of_order_is_decided_in_this_method": false}, "notes_on_the_results": {"notes": ["In 10²¹ V/m², Vzz comes out as −1.12 (asymmetry 0.35) at Ce. That isn't given as a value, since the f shell may be partly filled, and this calculation can't be relied on for which of its orbitals are filled.", "By Löwdin's projections, Br1's p orbital along the axis of Vzz holds 1.90 electrons, and the two across it 1.76 each on average; Br2's p orbital along the axis of Vzz holds 1.93 electrons, and the two across it 1.71 each on average; Br3's p orbital along the axis of Vzz holds 1.69 electrons, and the two across it 1.85 each on average. These counts move charge from anions to cations, so they compare only between sites with like neighbours, and to about 0.03 electron. In our tests such counts followed large changes of a gradient, but not always those of about 10%.", "The remaining notes are on the crystal's structure and ground state.", "The magnetic order is undecided, since the lowest states are too close to rank with confidence.", "The electrons with a U may settle in several states, and this is the lowest that a search found in this cell."]}, "run_times": {"this_property": ["r²SCAN+U single point with electric field gradients (12 atoms, 96 k-points, spin-polarised): 16 s on 16 vCPUs (AMD EPYC).", "r²SCAN+U single point (12 atoms, 96 k-points, spin-polarised): 44 s on 16 vCPUs (Intel Xeon).", "Together these used 16 vCPU-minutes."]}}